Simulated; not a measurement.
{"formula": "BaNi2Sb2", "space_group": "P2_1/m", "property": "Mössbauer parameters", "of": {"nucleus": "121Sb"}, "method": {"name": "r²SCAN", "program": "dft", "known_error": "In our tests its isomer shifts missed 16 measured ones by 0.5 mm/s on average, and its quadrupole couplings missed 83 measured ones of various elements, three of them Sb's, by 10% in the median."}, "notes": ["The parameters are for atoms at rest. Velocities are for the γ ray of 37.13 keV. The coupling is eQVzz, for the ground level's tabulated quadrupole moment Q of −543 mb (Stone, IAEA, INDC(NDS)-0833, 2021). A site's number counts its element's sites in the structure's order.", "The isomer shift is against InSb, from the density at the nucleus by a straight line that is fitted to the measured shifts of 16 sites. In our tests that line put InSb itself at +0.47 mm/s, and not at zero. How well it ranks similar crystals hasn't been tested.", "Spin–orbit coupling is left out, which can move the gradients at and beside Sb. In our tests it moved some heavy elements' by next to nothing, and Bi's in Bi₂Se₃ by over half."], "structure": {"cell": {"a": 4.605, "b": 4.587, "c": 10.399, "beta": 90.68}, "sites": [["Ba", "2e", 0.2459, 0.25, 0.2434], ["Ni", "2e", 0.2519, 0.25, 0.6173], ["Ni", "2e", 0.7818, 0.25, 0.0006], ["Sb", "2e", 0.2657, 0.25, 0.8802], ["Sb", "2e", 0.7495, 0.25, 0.4996]], "relaxed_in": "r²SCAN", "starting_structure": "a calculated one from the Open Quantum Materials Database"}, "values": {"sites": {"Sb1": {"isomer_shift_mm_per_s": 1.38, "quadrupole_coupling_mm_per_s": -2.5, "Vzz_1e21_V_per_m2": 5.7, "asymmetry": 0.19, "Vzz_axis": "at 80° to its shortest bond (to Ni)"}, "Sb2": {"isomer_shift_mm_per_s": 0.05, "quadrupole_coupling_mm_per_s": 10.55, "Vzz_1e21_V_per_m2": -24.1, "asymmetry": 0.06, "Vzz_axis": "along c"}}, "mean_isomer_shift_mm_per_s": 0.71}, "ground_state": {"method": "r²SCAN", "program": "dft", "energy_above_hull_meV_per_atom": 40, "magnetic_order": "none"}, "notes_on_the_results": {"notes": ["By Löwdin's projections, Sb1's valence shell holds 1.55 s and 3.72 p electrons, of which the p orbital along the axis of Vzz holds 1.23 electrons, and the two across it 1.25 each on average; Sb2's valence shell holds 1.62 s and 3.48 p electrons, of which the p orbital along the axis of Vzz holds 1.32 electrons, and the two across it 1.08 each on average. These counts move charge from anions to cations, so they compare only between sites with like neighbours, and to about 0.03 electron. In our tests such counts followed large changes of a gradient, but not always those of about 10%. In a few test crystals an s electron was worth about −19 mm/s of shift, and a p electron +1.", "The remaining notes are on the crystal's structure and ground state.", "The crystal lies 40 meV per atom above another structure of this formula, one built by analogy with a form of BaNi₂As₂, in space group C2/m."]}, "run_times": {"this_property": ["r²SCAN single point with electric field gradients, 2 runs (10 atoms): 19 s (864 k-points) and 46 s (1,728 k-points) on 16 vCPUs (AMD EPYC).", "r²SCAN single point (10 atoms, 432 k-points): 16 s on 16 vCPUs (AMD EPYC).", "Together these used 22 vCPU-minutes."]}}